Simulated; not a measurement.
{"formula": "C", "space_group": "Immm", "property": "relaxed structure and formation energy", "method": {"name": "r²SCAN+rVV10", "program": "dft", "known_error": "On layered crystals in our tests, it missed measured formation enthalpies by 0.08 eV per atom and volumes by 1.9% on average. Its competing phases and elements may have used any of our builds. Put on one zero, their energies agreed within 0.13 meV per atom in nine of ten, but about one magnetic run in fifty ended in another state."}, "notes": ["The hull is built from a list of measured and predicted phases of these elements, in the same method. Most of those were relaxed by a learned potential and then loosely by DFT, which in a few left the potential's cell as it was.", "A label such as C1 counts that element's sites, in the structure's order.", "The measured crystal that matches it was made under high pressure, and may be only metastable at normal pressure.", "A real form can lie above another if it is made at high pressure or temperature. DFT can also misrank two forms, as r²SCAN puts rutile above anatase, and hcp Co above bcc."], "caution": "Some of these results are doubtful; see the notes after them.", "values": {"formation_energy_eV_per_atom": 0.426, "energy_above_hull_meV_per_atom": 426, "cohesive_energy_eV_per_atom": 7.28, "band_gap_eV": 0.89, "gap_is_direct": false, "least_direct_gap_eV": 1.09, "density_g_per_cm3": 1.95, "volume_Å3_per_atom": 10.25, "magnetic_order": "none", "dimensions_of_bonding": 2, "is_polar": false, "nearest_neighbours_Å": {"C–C": 1.38}, "neighbours": {"C1 and C3": "4 C at 1.51 to 1.60 Å", "C2, C4, C5, C6, C7, C8 and C9": "3 C at 1.38 to 1.51 Å"}}, "measured": ["Measured at an unlisted temperature: a = 9.026 Å, b = 9.083 Å and c = 15.077 Å (Chen and Yamanaka, Chemical Physics Letters 360, 501, 2002; COD 8000215). That crystal was made under high pressure. The relaxed volume is 0.5% smaller. In the measured cell, the relaxed fractional coordinates put every atom within 0.03 Å of its measured place.", "Measured on C (diamond, Fd-3m): band gap 5.4 eV (298 K).", "Measured on C (diamond, Fd-3m): band gap 5.45 eV (298 K).", "Measured on C (diamond, Fd-3m): band gap 5.5 eV.", "Measured on C (diamond, Fd-3m): cohesive energy 171 kcal/mol (heat of sublimation).", "Measured on C (phase not stated): cohesive energy 7.43 eV per atom (sublimation energy).", "Measured: density 2.3 g/cm³ (3D-polymerized body-centred orthorhombic, phase C, polycrystal, quenched from 13 GPa, 670 K, X-ray density).", "Measured: density 2.25 g/cm³ (3D-polymerized body-centred orthorhombic, phase C, polycrystal, quenched from 13 GPa, 670 K, direct density measurement).", "Measured on C (diamond, Fd-3m): formation enthalpy 0.0196 eV/atom (298 K, relative to graphite).", "Measured on C (diamond, Fd-3m): formation enthalpy 1.896 kJ/mol (298 K).", "Measured on C (diamond, Fd-3m): formation enthalpy 1.9 kJ/mol.", "Measured on C (diamond, Fd-3m): smallest direct gap 7.3 eV (298 K).", "Measured on C (diamond, Fd-3m): smallest direct gap 7.3 eV.", "Measured on C (diamond, Fd-3m): smallest direct gap 7.5 eV (approximate).", "Measured: volume 10.30 Å³/atom (diffraction)."], "structure": {"cell": {"a": 9.003, "b": 9.104, "c": 15.003}, "sites": [["C", "8l", 0, 0.0871, 0.053], ["C", "8m", 0.4229, 0, 0.2719], ["C", "8n", 0.4119, 0.412, 0], ["C", "16o", 0.0802, 0.2477, 0.1704], ["C", "16o", 0.1302, 0.1648, 0.0961], ["C", "16o", 0.1574, 0.3723, 0.1985], ["C", "16o", 0.166, 0.1597, 0.4222], ["C", "16o", 0.2133, 0.0807, 0.3491], ["C", "16o", 0.2477, 0.2855, 0.451]], "relaxed_in": "r²SCAN+rVV10", "before_relaxation": {"source": "a measured one from the Crystallography Open Database", "space_group": "Immm", "cell": {"a": 9.026, "b": 9.083, "c": 15.077}, "sites": [["C", "8l", 0, 0.0867, 0.0518], ["C", "8m", 0.4243, 0, 0.2731], ["C", "8n", 0.4111, 0.4127, 0], ["C", "16o", 0.0807, 0.247, 0.1698], ["C", "16o", 0.1308, 0.1648, 0.0958], ["C", "16o", 0.1573, 0.3716, 0.1973], ["C", "16o", 0.1664, 0.1592, 0.4221], ["C", "16o", 0.2134, 0.081, 0.35], ["C", "16o", 0.2482, 0.2855, 0.4517]]}}, "notes_on_the_results": {"notes": ["DFT reaches this structure both by itself and after a learned potential has taken the relaxation's first steps. No distortion of lower symmetry was looked for, except any that an order of spins or orbitals brings, so the crystal may be unstable against one.", "The strongest bonds, judged by their lengths, form layers, and the shortest contact between those is C–C at 3.18 Å.", "The formation energy is relative to graphite.", "Another structure of this formula, a measured one (COD 1200018) in space group R-3m, lies 426 meV per atom below the crystal. That structure has a formation energy of 0.000 eV per atom and 8.7 Å³ per atom, and is listed with 2 atoms in its primitive cell. On its own mesh of k-points, that structure's gap is 0.5 eV in r²SCAN+rVV10 (a full calculation, which looks between those k-points, may find it up to 1 eV narrower, or closed).", "No moments survive from a start with parallel spins.", "The band gap is indirect, from the zone-boundary point k = (0, 0, 1) to a point near k = (0.45, 0, 0). The least direct gap lies at Γ. Here k is in the reciprocal axes of the conventional cell.", "At its size, the gap in r²SCAN+rVV10 is typically 20 to 40% too narrow, by our tests, and can be under half the real one."]}, "run_times": {"relaxation_and_ground_state": ["The learned potential PET-MAD, first guess at the structure, which DFT may not use (60 atoms): 29 s on 4 vCPUs (AMD EPYC).", "r²SCAN+rVV10 single point, 2 runs (60 atoms, 16 k-points, spin-polarised): 20 to 32 s each on 4 vCPUs (Intel Xeon 6975P-C).", "r²SCAN+rVV10 relaxation, 2 runs (60 atoms): 3 s (72 k-points, 2 steps) and 4 s (32 k-points, 9 steps) on one H100 GPU.", "r²SCAN+rVV10 relaxation, 2 runs (60 atoms): 23 s (16 k-points, 5 steps) and 29 s (32 k-points, 2 steps) on 4 vCPUs (AMD EPYC 9R45).", "r²SCAN+rVV10 relaxation (60 atoms, 16 k-points, 7 steps): 11 s on 16 vCPUs (AMD EPYC).", "r²SCAN+rVV10 single point with band energies (60 atoms, 36 k-points, bands at 58 k-points): 3 s on one H100 GPU.", "r²SCAN+rVV10 single point with band energies (60 atoms, 36 k-points, bands at 16 k-points): 36 s on 4 vCPUs (AMD EPYC 9R14).", "Together these used 14 vCPU-minutes and 10 s of an H100."]}}